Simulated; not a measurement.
{"formula": "La3PtZn3", "space_group": "Imm2", "property": "plasma frequency and Fermi velocity", "method": {"name": "r²SCAN", "program": "The DFT code and BoltzTraP2 26.3.1", "known_error": "In our tests on 28 metals, its plasma frequencies missed the measured ones by 13% in the median and were mostly too high, most of all in the magnets Fe and FeSn, at 1.7 and 2.6 times the measured."}, "notes": ["BoltzTraP2 interpolated the bands from 1449 irreducible k-points. The sums over the Fermi surface are at 300 K, without spin–orbit coupling. The plasma frequency is Drude's, unscreened. All electrons are taken to have one mean free path λ, which isn't calculated. Correlations that make electrons heavier are left out."], "values": {"plasma_frequency_eV": 2.77, "rms_fermi_velocity_1e5_m_per_s": 2.81, "resistivity_times_mean_free_path_1e-16_ohm_m2": 19.6, "lowest_plasma_frequency_eV": 2.18, "highest_plasma_frequency_eV": 3.09, "resistivity_times_mean_free_path_along_best_axis_1e-16_ohm_m2": 15.4, "resistivity_times_mean_free_path_along_worst_axis_1e-16_ohm_m2": 29.3}, "structure": {"cell": {"a": 3.923, "b": 4.545, "c": 19.865}, "sites": [["La", "2a", 0, 0, 0], ["La", "2a", 0, 0, 0.3669], ["La", "2b", 0, 0.5, 0.1733], ["Pt", "2b", 0, 0.5, 0.6129], ["Zn", "2a", 0, 0, 0.5423], ["Zn", "2a", 0, 0, 0.8137], ["Zn", "2b", 0, 0.5, 0.7444]], "relaxed_in": "r²SCAN", "starting_structure": "a calculated one from the Alexandria database"}, "ground_state": {"method": "r²SCAN", "program": "dft", "energy_above_hull_meV_per_atom": 52, "magnetic_order": "none"}, "notes_on_the_results": {"notes": ["The plasma frequency is 3.09 eV along b, 2.96 along a and 2.18 along c, with a root mean square of 2.77. On their own k-mesh, these sums have 0.94 states per eV and atom at the Fermi level.", "The resistivity times λ is 15.4 × 10⁻¹⁶ Ω m² along b, 18.4 along a and 29.3 along c, with a harmonic mean of 19.6."]}, "run_times": {"this_property": ["r²SCAN single point with band energies (7 atoms, 240 k-points, bands at 76 k-points): 36 s on 4 vCPUs (AMD EPYC).", "r²SCAN single point with band energies, 6 runs (7 atoms, 240 k-points): from 16 s (bands at 214 k-points) to 49 s (bands at 1,449 k-points) on 16 vCPUs (AMD EPYC), summing to 2.8 min.", "BoltzTraP2, band interpolation and Boltzmann transport, 4 runs (7 atoms, 7 bands): from 2 s (76 irreducible k-points) to 14 s (1,449 irreducible k-points) on 4 vCPUs, summing to 23 s.", "Together these used 48 vCPU-minutes."]}}